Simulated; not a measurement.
{"property": "core-level binding energies and their shifts (XPS)", "molecule": "NF3", "molecule_name": "nitrogen trifluoride", "structure_from": "One conformer of a single free molecule, which r²SCAN+rVV10 in our DFT code relaxed from the learned potential OrbMol's. Some such vapours are largely dimers, and some of these compounds may never have been made.", "series": ["Core levels of fluorinating gases, as free molecules, changing the gas", "Core levels of the compounds MF3, as free molecules, changing the central atom M"], "definition": "A binding energy is the energy that takes one electron out of that atom's core shell, with the other electrons relaxed and the nuclei held, as in the main line of an X-ray photoelectron spectrum (XPS). It counts from the vacuum level. A shift is this line less the other, so that a positive one is a higher binding energy. Its initial-state part is the change in the depth of the shell's Kohn–Sham level without a hole, and its final-state part is the rest, which is negative where the hole is better screened. Satellites, multiplets and vibrations are left out.", "method": "Plane-wave PAW DFT in VASP 6.6.1, in r²SCAN, HSE06, RPBE and PBEsol, all on that one structure, with a cutoff of 450 eV, real-space projectors, Gaussian smearing of 0.05 eV and a cube 13 Å wide, with the Coulomb kernel cut off. The PAW files are N_GW and F. Each energy is the difference of two self-consistent total energies, with and without the hole (ΔSCF). The hole is spherical and has no spin, and the rest of the core is frozen. The runs have no spin. The electron leaves the molecule. With a hole the bands' fillings are held, with few or no empty bands, so VASP's warnings of too few bands and of their order are expected. The energy is minimised until a step gains under 3 meV, or for at most 40 steps (twice, if those still gain over 30), in PBEsol from the ground state's orbitals, and then in each other functional from the last one's. That aims at the state which grows out of the ground state, though where the hole pulls an empty level down, electrons can drift into it. Charges are Bader's, from critic2, and count the hole's own. They're only a rough guide to a shift, since a hole makes its atom's basin swell, and the border between two atoms of one element moves easily.", "scale": "The calculation gives only differences, so each functional is made to match one measured line of each element, which no shift depends on: N 1s at 405.52 eV in NH3 gas (as given by Jana and Herbert, 2023); F 1s at 694.31 eV in HF gas (as given by Beach, 1985).", "known_errors": "Our lab check was on free molecules. r²SCAN missed 90 measured shifts between two gases or two atoms of one by 0.14 eV on average, or 7% of their mean size (HSE06 by 0.16 eV, RPBE by 0.21 eV and PBEsol by 0.17 eV), and by 0.8 at most, and had the right sign in 86 of the 86 of 0.2 eV or more. That met our own marks. On the molecules by which we chose the PAW files, r²SCAN's shifts differed on average from those of all-electron PySCF, whose whole core relaxes, by 0.04 eV for N (1%; 8 molecules; 0.02 eV in the final-state part alone) and 0.03 eV for F (3%; 8 molecules; 0.01 eV in the final-state part alone). A line also depends on its structure: bonds 0.02 Å shorter moved one molecule's Hf 4f by 0.22 eV.", "second_code": "PySCF repeated the shifts on the same structures, also with a spherical hole that has no spin, but always in the line's own shell, and with the whole core relaxed. Its r²SCAN has all electrons, scalar relativity (X2C), and Dyall's triple-zeta basis, with its core functions on the hole's atom. That missed 84 of our check's measured shifts by 0.14 eV on average, or 7%, where VASP's r²SCAN missed them by 0.13. Its CCSD(T) correlates the valence of a Hartree–Fock state, in which our own script holds the hole as a fixed potential. It has no relativity, and def2-TZVP, which is uncontracted on the hole's atom. That missed 59 of our check's measured shifts by 0.07 eV on average, or 3%, where VASP's r²SCAN missed them by 0.10.", "lines": [{"line": "N 1s", "atom": "N1", "which_is": "N bonded to 3 F", "atoms_like_it_with_itself": 1, "bond_lengths_ang": {"F": [1.38, 1.38, 1.38]}, "binding_energy_eV": {"r²SCAN": 414.21, "HSE06": 414.52, "RPBE": 413.88, "PBEsol": 414.13}, "shifts": [{"from": "free NH3's N bonded to 3 H", "eV": {"r²SCAN": 8.69, "HSE06": 9.0, "RPBE": 8.36, "PBEsol": 8.61}, "initial-state_part_in_r²SCAN_eV": 8.69, "final-state_part_in_r²SCAN_eV": 0.0}], "that_shift_in_PySCF": {"eV": {"r²SCAN": 8.73, "CCSD(T)": 8.87}}, "in_r²SCAN": {"bader_charge_without_and_with_the_hole_e": [0.9, 0.66]}}, {"line": "F 1s", "atom": "F2", "which_is": "F bonded to N", "atoms_like_it_with_itself": 3, "bond_lengths_ang": {"N": [1.38]}, "binding_energy_eV": {"r²SCAN": 694.79, "HSE06": 694.85, "RPBE": 694.59, "PBEsol": 694.77}, "shifts": [{"from": "free HF's F bonded to H", "eV": {"r²SCAN": 0.48, "HSE06": 0.54, "RPBE": 0.28, "PBEsol": 0.46}, "initial-state_part_in_r²SCAN_eV": 2.3, "final-state_part_in_r²SCAN_eV": -1.82}], "that_shift_in_PySCF": {"eV": {"r²SCAN": 0.48, "CCSD(T)": 0.63}}, "in_r²SCAN": {"bader_charge_without_and_with_the_hole_e": [-0.3, 0.23]}}], "agreement_of_the_functionals": {"shifts_whose_sign_they_agree_on": 2, "shifts_whose_sign_they_disagree_on": 0, "their_mean_span": "0.45 eV, or 10% of the shifts' mean size"}, "structure": {"about": "In Å. The atoms with lines are numbered.", "atoms": ["N1 0.00 0.00 0.00", "F2 0.37 0.62 1.18", "F -1.35 -0.20 0.20", "F 0.00 1.06 -0.88"]}, "run_times": ["a molecule's ground state and core hole in PySCF, in r²SCAN, 2 runs (4 atoms): 27 s each on 16 vCPUs (AMD EPYC).", "a molecule's ground state and core hole in PySCF, in CCSD(T), 2 runs (4 atoms): 65 to 66 s each on 16 vCPUs (AMD EPYC)."]}